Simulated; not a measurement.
{"formula": "Cu2SiSe3", "space_group": "Cmc2_1", "property": "orbital make-up of the electronic states", "method": {"name": "r²SCAN, with Löwdin's projections of the states", "program": "our DFT code", "known_error": "In our tests on 61 crystals, our DFT code and VASP agreed within 0.05 eV on a centre and 1 point on a share nine times in ten, but another choice of orbitals often changes a share by 10 to 60% of itself, and typically moves a centre by 0.1 eV, or by 0.3 for an early metal's d and 0.7 for a metal's p."}, "notes": ["Our DFT code projects the states on free atoms' orbitals, made orthogonal by Löwdin's method, and our own script averages over energy, so counts and shares are approximate.", "A shell's centre is the mean energy of the middle 80% of its filled states, over all its element's atoms, and its marks are the means around their 10% and 90% points. Its count includes its share of the bonds, so a formally empty shell has one too.", "Energies are from the valence-band top, and states are counted down to −12 eV, or −17 for Si 3p and Se 4p. A shell may have gaps between its marks, so its centre is a mean and needn't be a level. Weight in a distant band can pull a mark far out, and the centre too.", "The shares of the highest filled and the lowest empty state are means over any states that are degenerate with them. Those within 0.3 eV can differ, since a flatter band nearby can outweigh that state.", "These states are calculated without spin–orbit coupling, which would split Se 4p.", "The remaining notes are on the crystal's structure and ground state.", "r²SCAN puts Cu's and Ag's filled d levels too high, so such a compound's gap is typically 0.6 to 1.1 eV too narrow, and can close."], "caution": "Some of these results are doubtful; see the notes after them.", "structure": {"cell": {"a": 11.557, "b": 6.717, "c": 6.399}, "sites": [["Cu", "8b", 0.1627, 0.1639, 0], ["Si", "4a", 0, 0.3303, 0.4717], ["Se", "4a", 0, 0.3391, 0.8485], ["Se", "8b", 0.1639, 0.1739, 0.3731]], "relaxed_in": "r²SCAN", "starting_structure": "a calculated one from the Open Quantum Materials Database"}, "values": {"filled_shells": {"Cu 3d": {"electrons_per_atom": 9.8, "centre_eV": -1.99, "lower_mark_eV": -3.8, "upper_mark_eV": -0.9}, "Si 3p": {"electrons_per_atom": 2.3, "centre_eV": null, "lower_mark_eV": null, "upper_mark_eV": -2.1}, "Se 4p": {"electrons_per_atom": 4.6, "centre_eV": -4.17, "lower_mark_eV": -6.8, "upper_mark_eV": -1.0}}, "shares_within_0.3_eV_of_the_valence_band_top_percent": {"Se 4p": 47, "Cu 3d": 47, "Si 3p": 2, "the rest": 4}, "shares_within_0.3_eV_of_the_conduction_band_bottom_percent": {"Se 4p": 34, "Si 3p": 17, "Cu 3d": 6, "the rest": 43}, "shares_of_the_highest_filled_state_percent": {"Se 4p": 51, "Cu 3d": 46, "Si 3p": 1, "the rest": 3}, "shares_of_the_lowest_empty_state_percent": {"Se 4p": 18, "Si 3p": 5, "Cu 3d": 1, "the rest": 76}}, "ground_state": {"method": "r²SCAN", "program": "our DFT code", "energy_above_hull_meV_per_atom": 24, "magnetic_order": "none"}, "notes_on_the_results": {"notes": ["Part of Si 3p lies far down, among the s bands, which pull its lower mark down to −14.4 eV, and can pull its centre too, which comes out at −6.82 eV, so neither is given as a value.", "The rest of the states lies in shells that aren't named, such as most elements' outer s, or in no orbital, as between the atoms. At the conduction-band bottom it is so large that the named shells are a poor description. Most metals' empty p shells aren't projected on, so their neighbours' counts and shares take in part of that weight."]}, "run_times": {"this_property": ["Our DFT code, r²SCAN single point with density of states (12 atoms, 5×5×5 k-mesh, 900-point k-mesh for the density of states): 37 s on 16 vCPUs (AMD EPYC)."]}}